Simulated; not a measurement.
{"formula": "Tl2Y2TiS6", "space_group": "C2/m", "property": "relaxed structure and formation energy", "method": {"name": "r²SCAN+rVV10", "program": "our DFT code"}, "notes": ["A learned potential took the relaxation's first steps, and DFT finished it. No distortion of lower symmetry was looked for, except any that an order of spins or orbitals brings, so the crystal may be unstable against one.", "The values with spin–orbit coupling rest on a further run, with no atom moved. All the others leave it out. In our tests on six compounds, our DFT code and VASP differed by 0.01 eV per atom on average in the coupling's effect on the formation energy.", "The hull is built from a list of measured and predicted phases of these elements, in the same method. Most of those were relaxed by a learned potential and then loosely by DFT, which in a few left the potential's cell as it was.", "In our tests the cohesive energies of 22 transition metals missed by 0.4 eV per atom on average, and a compound carries its elements' errors in proportion.", "Without spin–orbit coupling, which lowers free atoms of Tl, Pb, Bi and Po, the cohesive energy is too high.", "A label such as S1 counts that element's sites, in the structure's order.", "Our list of phases has no other structure of this formula, so none was compared.", "Without spin–orbit coupling, a narrow gap in r²SCAN+rVV10 of a compound of Sb, Te, Hg or Tl can be too wide as well as too narrow."], "values": {"formation_energy_eV_per_atom": -1.629, "energy_above_hull_meV_per_atom": 47, "cohesive_energy_eV_per_atom": 4.97, "band_gap_eV": 0.91, "gap_is_direct": false, "least_direct_gap_eV": 1.04, "density_g_per_cm3": 4.88, "volume_Å3_per_atom": 25.57, "magnetic_order": "none", "formation_energy_with_spin_orbit_eV_per_atom": -1.601, "band_gap_with_spin_orbit_eV": 0.89, "least_direct_gap_with_spin_orbit_eV": 1.03, "dimensions_of_bonding": 3, "is_polar": false, "nearest_neighbours_Å": {"Ti–S": 2.47, "Y–S": 2.72, "Tl–S": 3.11}, "neighbours": {"Tl": "6 S (2 at 3.11, 2 at 3.15 and 2 at 3.25 Å) and 2 Tl at 3.77 Å", "Y": "6 S (4 at 2.72 and 2 at 2.73 Å) [YS₆ octahedron, angles 80 to 95°]", "Ti": "6 S (4 at 2.47 and 2 at 2.48 Å) [TiS₆ octahedron]", "S1": "1 Ti at 2.48 Å, 2 Y at 2.73 Å and 2 Tl at 3.11 Å", "S2": "1 Ti at 2.47 Å, 2 Y at 2.72 Å and 2 Tl at 3.15 and 3.25 Å"}, "shortest_distances_of_other_pairs_Å": {"Y–Ti": 3.81, "Y–Y": 3.82}, "lowest_mixture_of_other_formulas": [{"formula": "TlYS2", "space_group": "R-3m", "share_of_atoms": 0.727, "formation_energy_eV_per_atom": -1.736, "structure_is_from": "the Materials Project"}, {"formula": "TiS2", "space_group": "P-3m1", "share_of_atoms": 0.273, "formation_energy_eV_per_atom": -1.515, "structure_is_from": "the Materials Project"}], "energy_above_that_mixture_meV_per_atom": 47}, "structure": {"cell": {"a": 6.646, "b": 11.444, "c": 7.747, "beta": 107.27}, "sites": [["Tl", "4g", 0, 0.1718, 0], ["Y", "4h", 0, 0.333, 0.5], ["Ti", "2c", 0, 0, 0.5], ["S", "4i", 0.2358, 0, 0.3049], ["S", "8j", 0.2206, 0.152, 0.6935]], "relaxed_in": "r²SCAN+rVV10", "before_relaxation": {"source": "a calculated one from the Alexandria database", "space_group": "C2/m", "cell": {"a": 6.701, "b": 11.515, "c": 7.863, "beta": 107.06}, "sites": [["Tl", "4g", 0, 0.1711, 0], ["Y", "4h", 0, 0.3328, 0.5], ["Ti", "2c", 0, 0, 0.5], ["S", "4i", 0.2359, 0, 0.3077], ["S", "8j", 0.2192, 0.1523, 0.6911]]}}, "notes_on_the_results": {"notes": ["Through its 6 S, Tl shares edges with 3 Tl, 4 Y and 2 Ti, and corners with 4 Y and 2 Ti. Through its 6 S, Y shares edges with 4 Tl, 3 Y and 3 Ti, and corners with 4 Tl. Through its 6 S, Ti shares edges with 4 Tl and 6 Y, and corners with 4 Tl.", "The formation energy is relative to hcp Tl, hcp Y (ferromagnetic in r²SCAN+rVV10, unlike the real metal; the moments lower that metal by about 40 meV per Y atom), ω-Ti (lower in r²SCAN+rVV10 than its usual form) and orthorhombic S₈.", "No moments survive from a start with parallel spins.", "The band gap is indirect, from the zone-boundary point k = (0, 0, 0.5) to the zone-boundary point k = (0, 1, 0). The least direct gap lies at the zone-boundary point k = (0, 0, 0.5). Here k is in the reciprocal axes of the conventional cell."], "on_the_method": {"known_error": "On compounds with a large volume per atom in our tests, it missed measured formation enthalpies by 0.06 eV per atom and volumes by 1.7% on average. Its competing phases and elements may have used any of our builds. Put on one zero, their energies agreed within 0.13 meV per atom in nine of ten, but about one magnetic run in fifty ended in another state."}}, "run_times": {"relaxation_and_ground_state": ["The learned potential PET-MAD, first guess at the structure, which DFT may not use (11 atoms): 9 s on 4 vCPUs (Intel Xeon).", "Our DFT code, r²SCAN+rVV10 single point, 2 runs (11 atoms): 7 s (3×3×3 k-mesh) and 27 s (32 k-points, spin-polarised) on 4 vCPUs (Intel Xeon).", "Our DFT code, r²SCAN+rVV10 relaxation, 2 runs (11 atoms): 6 s (32 k-points, 6 steps) and 7 s (180 k-points, 2 steps) on 16 vCPUs (Intel Xeon).", "Our DFT code, r²SCAN+rVV10 single point with band energies, 2 runs (11 atoms, 32 k-points): 8 s (bands at 84 k-points) and 9 s (bands at 51 k-points) on 16 vCPUs (Intel Xeon).", "Our DFT code, r²SCAN+rVV10+SOC single point with band energies (11 atoms, 3×3×3 k-mesh, bands at 10 k-points): 7 s on 16 vCPUs (Intel Xeon).", "Together these used 13 vCPU-minutes."]}}